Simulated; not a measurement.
{"title": "HF breaking the Si–O back bond of (*O)₃SiF, with a neighbouring group of the surface as the proton's relay, on α-cristobalite SiO₂(101) with 4.9 single silanols per nm²", "sort": "cleavage of a back bond", "process": "chemical etching, by neutral molecules or atoms in a vacuum, with no ions, light or solvent", "equation": "(*O)₃SiF + HF(g) → (*O)₂SiF₂ + *OH", "notation": "A star marks an atom that is bound to the rest of the solid, a dot a dangling bond, and (g) one molecule or atom in the gas.", "surface": "α-cristobalite SiO₂(101) with 4.9 single silanols per nm². On the reacting Si atom, F took the place of OH.", "molecules": ["HF, hydrogen fluoride"], "series": [{"series": "A molecule breaks one of a surface atom's bonds (the etchant: HF; the surface: α-cristobalite SiO₂(101) with 4.9 single silanols per nm²; the site: 1; the bond: to *O (a back bond); the atom's end groups: F; the atom's bonds to the solid: 3)", "what_changes": "the proton's relay", "here": "a group of the surface"}, {"series": "A molecule breaks one of a surface atom's bonds (the etchant: HF; the proton's relay: a group of the surface; the surface: α-cristobalite SiO₂(101) with 4.9 single silanols per nm²; the site: 1; the bond: to *O (a back bond); the atom's bonds to the solid: 3)", "what_changes": "the atom's end groups", "here": "F"}, {"series": "A molecule breaks one of a surface atom's bonds (the etchant: HF; the proton's relay: a group of the surface; the atom's end groups: F; the atom's bonds to the solid: 3; the kind of bond: one to the solid)", "what_changes": "the surface and its site, and where an atom has unlike bonds the one that breaks", "here": "α-cristobalite SiO₂(101) with 4.9 single silanols per nm²; site 1; (*O)₃SiF; bond to *O (a back bond)"}, {"series": "A molecule breaks one of a surface atom's bonds (the etchant: HF; the proton's relay: a group of the surface; the surface: α-cristobalite SiO₂(101) with 4.9 single silanols per nm²; the site: 1; the atom's end groups at first: F; the kind of bond: one to the solid; the earlier steps' gas: HF)", "what_changes": "the number of earlier steps on that atom", "here": "0, (*O)₃SiF, bond to *O (a back bond)"}], "method": {"slab": "The slab was cut from the bulk crystal, with two sheets of tetrahedra. Its lowest layers are held at the bulk's places, and their cut bonds are capped with H. Its top was annealed with the learned potential PET-MAD-S 1.6, and r²SCAN+rVV10 then chose among several forms. For this record DFT relaxed all but the 40 held atoms of the slab's 111 (Si₃₂H₁₅O₆₃F), in a periodic cell of 12.86 by 12.86 Å at 99° (1.63 nm²) that is 22.5 Å high.", "dft": "Plane-wave PAW DFT, with a cutoff of 570 eV (around which the plane waves fade out), the Γ point alone, Gaussian smearing of 0.01 eV and a dipole correction. Each gas is one molecule in a box, at the same cutoff. Structures were converged on r²SCAN+rVV10's own forces, to 0.03 eV/Å unless a doubt says otherwise, by our optimiser, in which a learned potential only chooses the next point. Each energy is then a single point with a search for lower electronic states, magnetic ones included. The values in HSE06-D3(BJ), rev-vdW-DF2, RPBE and ωB97M-V are such single points on r²SCAN+rVV10's structures, and not those methods' own minima or saddles. RPBE has no dispersion term, so can put a state that dispersion binds, as it does a large adsorbed molecule, far too high.", "search": "Paths were searched with the potential PET-MAD (PET-MAD-S 1.6, learned from r²SCAN without spin), with D3(BJ) added. From 3 choices of reacting atoms it relaxed 178 poses with the bonds half made, tried to climb from 8 of them to saddles, and drove the bonds from 16 other starts, and found 12 paths, repeats included. 6 of the lowest paths were then tried in DFT. The record gives one that runs downhill from the gas if there is one, and otherwise the lowest, preferring those without side reactions. Each saddle has a negative curvature in DFT, and was followed down on both sides. A lower path, or another reaction altogether, may exist. Any barrier between the gas and the path's start wasn't searched for in DFT. Beside those counts, a second search from 25 new starts, with another learned potential, offered DFT two further paths. The path that is given came from it. The lowest product was also sought by a second search, from new starts. Paths were only sought at the bonds that have a relay nearby, but products at any of the site's like bonds.", "clusters": "A value “on a cluster” is the slab's in ωB97M-V, plus the named method's less ωB97M-V's on H8F2O5Si3, which is cut from each structure around the reacting atoms, with H on its 6 cut bonds. A gas is its own cluster. Those runs are the DFT code's, all-electron and scalar-relativistic, with the functionals in x2c-TZVPPall with added diffuse functions, and with no counterpoise correction. CCSD(T) is on restricted Hartree–Fock orbitals, with a frozen core and frozen natural orbitals, in x2c-TZVPPall, and MP2 adds the step to x2c-QZVPPall with diffuse functions, without extrapolating. Whatever the cluster leaves out, such as most of a molecule's binding by dispersion, stays the hybrid's. As a test of the cut, the change from r²SCAN+rVV10 to ωB97M-V in the barrier differs by 0.00 eV between cluster and slab, or 0% of that value. The lowest product has a cluster of its own, around its reacting atoms and any other changed bonds, which is cut from the surface before the step too. No test of that cut is given.", "zero_point_terms": "They are harmonic, from the vibrations of 11 atoms at and around the reacting bonds, with all the others held.", "warnings": "The optimiser's points go through the program's interface for dynamics, which can warn of a trajectory's energy whenever the search jumps to an unrelated structure. A real change of electronic state at a given structure shows against its single point, and is then listed as a doubt."}, "known_errors": ["Where 17 saddles from the same search were set against experiments, mostly for small molecules on silicon and metals, r²SCAN+rVV10's energy from the gas was off by 0.38 eV on average (70% of their mean size), and too low in 16. Against seven measured activation energies of eliminations from silanes, halodisilanes and germanes in the gas, r²SCAN+rVV10 with zero-point terms was off by 0.18 eV on average (8%), and missed our mark on the changes between like reactions (0.28 eV off, or about 100% of their mean size). On those molecules ωB97M-V (7%) and CCSD(T) (5%) met our marks. The highest step of one atom's removal didn't predict the measured activation energies of eight whole etches of Si and SiO₂, and missed our mark. Three of those, all by halogens or their atoms, had a stage for which no path to a stable product was found, and the other five were off by 0.8 eV on average (about 80%).", "In a random 44 steps with a whole barrier, a harder search from another seed moved that by a mean 0.04 eV (3%), and lowered no highest saddle by over 0.05 eV, but in two it found only a barrier 0.3 or 0.5 eV (5 or 48%) higher. Of eight with a partial or stray path, it lowered one by 1.05 eV (75% of those barriers' mean). Of 11 with no barrier, it gave a saddle in one. ", "Energies are electronic ones, extrapolated to no smearing, with no zero-point, thermal or entropy terms and no spin–orbit coupling. They hold for this slab and coverage, and the slab's size wasn't varied for this case."], "reacting_bonds": {"mechanism_searched": "The reacting Si atom gains F, and the O atom from which it parts gains H. The proton goes by way of a neighbouring group of the surface, which takes it and gives up one of its own.", "site_and_mechanism": "by a relay", "bonds_to_form": ["Si81–F112", "O98–H113", "O78–H102"], "bonds_to_break": ["F112–H113", "O98–H102", "Si81–O78"]}, "outcome": "One saddle was found on the path.", "values": [{"quantity": "barrier", "definition": "The energy of the saddle less that of the adsorbed complex. The path itself starts 0.14 eV above the latter, and no barrier between those two was calculated.", "eV": {"r²SCAN+rVV10": 1.82, "CCSD(T) on a cluster": 2.03, "HSE06-D3(BJ)": 1.96, "rev-vdW-DF2": 1.82, "RPBE": 2.09, "ωB97M-V": 1.9}, "agreement": "The slab's 4 methods with dispersion span 0.14 eV, or 8% of r²SCAN+rVV10's value.", "zero_point_term_to_add_eV": {"r²SCAN+rVV10": 0.0}}, {"quantity": "saddle's energy from the gas", "definition": "The energy of the saddle less that of the reactants apart. It's negative where the saddle lies below the gas's level.", "eV": {"r²SCAN+rVV10": 1.15, "CCSD(T) on a cluster": 1.44, "HSE06-D3(BJ)": 1.34, "rev-vdW-DF2": 1.21, "RPBE": 1.73, "ωB97M-V": 1.28}, "agreement": "The slab's 4 methods with dispersion agree on the sign, and span 0.19 eV, or 17% of r²SCAN+rVV10's value. RPBE, without dispersion, has the same sign as r²SCAN+rVV10.", "zero_point_term_to_add_eV": {"r²SCAN+rVV10": 0.1}}, {"quantity": "reverse barrier", "definition": "The energy of the saddle less that of the path's end.", "eV": {"r²SCAN+rVV10": 0.94, "CCSD(T) on a cluster": 1.13, "HSE06-D3(BJ)": 0.99, "rev-vdW-DF2": 0.85, "RPBE": 1.15, "ωB97M-V": 1.0}, "agreement": "The slab's 4 methods with dispersion span 0.15 eV, or 16% of r²SCAN+rVV10's value.", "zero_point_term_to_add_eV": {"r²SCAN+rVV10": -0.01}}, {"quantity": "adsorption energy", "definition": "The energy of the adsorbed complex less that of the reactants apart. It's negative where the gas binds, before it reacts. Only places near the reacting sites were searched.", "eV": {"r²SCAN+rVV10": -0.67, "CCSD(T) on a cluster": -0.59, "HSE06-D3(BJ)": -0.62, "rev-vdW-DF2": -0.62, "RPBE": -0.36, "ωB97M-V": -0.61}, "agreement": "The slab's 4 methods with dispersion agree on the sign, and span 0.06 eV, or 9% of r²SCAN+rVV10's value. RPBE, without dispersion, has the same sign as r²SCAN+rVV10.", "zero_point_term_to_add_eV": {"r²SCAN+rVV10": 0.1}}, {"quantity": "reaction energy", "definition": "The energy of the path's end less that of the reactants apart. It's negative where the step releases energy. The product is the minimum in which this path ends, and may not be the lowest.", "eV": {"r²SCAN+rVV10": 0.21, "CCSD(T) on a cluster": 0.31, "HSE06-D3(BJ)": 0.34, "rev-vdW-DF2": 0.35, "RPBE": 0.57, "ωB97M-V": 0.28}, "agreement": "The slab's 4 methods with dispersion agree on the sign, and span 0.14 eV, or 67% of r²SCAN+rVV10's value. RPBE, without dispersion, has the same sign as r²SCAN+rVV10.", "zero_point_term_to_add_eV": {"r²SCAN+rVV10": 0.11}}, {"quantity": "reaction energy to the lowest product found", "definition": "The same equation's energy, to the lowest product of a separate search over sites and conformers, which a learned potential proposed and DFT relaxed. No path to that product was calculated. This case's series take this value. Its route or site: by a relay. In it O57 is bonded to H101 and Si53; Si81 is bonded to F112, F111, O78 and O85; O97 is bonded to H113 and Si73; H101 is bonded to O57; F112 is bonded to Si81; H113 is bonded to O97.", "eV": {"r²SCAN+rVV10": -0.47, "CCSD(T) on a cluster": -0.36, "HSE06-D3(BJ)": -0.32, "rev-vdW-DF2": -0.36, "RPBE": -0.07, "ωB97M-V": -0.41}, "agreement": "The slab's 4 methods with dispersion agree on the sign, and span 0.15 eV, or 32% of r²SCAN+rVV10's value. RPBE, without dispersion, has the same sign as r²SCAN+rVV10."}], "rate_constants": {"about": "log₁₀ of rates in s⁻¹ over one saddle at one site, by harmonic transition-state theory. Each takes its method's energies, and r²SCAN+rVV10's quantum vibrations of the atoms that the zero-point terms cover, with those under 50 cm⁻¹ raised to that. The spread is that of the methods with dispersion. It isn't the whole error, since tunnelling, other paths, anharmonic motion and the other atoms' entropy are left out. None is given where a barrier is too low for the theory, or from a molecule that the method binds by under 3kT. They haven't been checked against measurements, and aren't rates of growth or etching.", "tables": [{"of": "From the gas over the saddle. It's for a free site and an ideal gas at 1 Torr, and holds while adsorbed molecules mostly desorb again. None is given where they would mostly fill the site.", "rates": [{"celsius": 25, "log10_per_second": {"r²SCAN+rVV10": null, "CCSD(T) on a cluster": -23.6, "HSE06-D3(BJ)": -21.8, "rev-vdW-DF2": -19.6, "RPBE": -28.4, "ωB97M-V": -21.0}}, {"celsius": 250, "log10_per_second": {"r²SCAN+rVV10": -10.0, "CCSD(T) on a cluster": -12.9, "HSE06-D3(BJ)": -11.9, "rev-vdW-DF2": -10.6, "RPBE": -15.6, "ωB97M-V": -11.3}, "spread_in_decades": 2.9}, {"celsius": 600, "log10_per_second": {"r²SCAN+rVV10": -5.4, "CCSD(T) on a cluster": -7.1, "HSE06-D3(BJ)": -6.5, "rev-vdW-DF2": -5.8, "RPBE": -8.8, "ωB97M-V": -6.2}, "spread_in_decades": 1.7}]}, {"of": "From the adsorbed complex over the saddle. The molecule can desorb instead, so this doesn't rank gases by how readily they react.", "rates": [{"celsius": 25, "log10_per_second": {"r²SCAN+rVV10": -19.0, "CCSD(T) on a cluster": -22.5, "HSE06-D3(BJ)": -21.3, "rev-vdW-DF2": -19.0, "RPBE": -23.5, "ωB97M-V": -20.2}, "spread_in_decades": 3.5}, {"celsius": 250, "log10_per_second": {"r²SCAN+rVV10": -5.9, "CCSD(T) on a cluster": -7.9, "HSE06-D3(BJ)": -7.2, "rev-vdW-DF2": -5.9, "RPBE": -8.4, "ωB97M-V": -6.6}, "spread_in_decades": 2.0}, {"celsius": 600, "log10_per_second": {"r²SCAN+rVV10": 1.1, "CCSD(T) on a cluster": -0.2, "HSE06-D3(BJ)": 0.3, "rev-vdW-DF2": 1.1, "RPBE": -0.5, "ωB97M-V": 0.6}, "spread_in_decades": 1.3}]}, {"of": "Backwards from the path's end over the saddle.", "rates": [{"celsius": 25, "log10_per_second": {"r²SCAN+rVV10": -3.6, "CCSD(T) on a cluster": -6.9, "HSE06-D3(BJ)": -4.6, "rev-vdW-DF2": -2.2, "RPBE": -7.3, "ωB97M-V": -4.8}, "spread_in_decades": 4.7}, {"celsius": 250, "log10_per_second": {"r²SCAN+rVV10": 2.9, "CCSD(T) on a cluster": 1.0, "HSE06-D3(BJ)": 2.4, "rev-vdW-DF2": 3.8, "RPBE": 0.9, "ωB97M-V": 2.3}, "spread_in_decades": 2.8}, {"celsius": 600, "log10_per_second": {"r²SCAN+rVV10": 6.3, "CCSD(T) on a cluster": 5.2, "HSE06-D3(BJ)": 6.0, "rev-vdW-DF2": 6.8, "RPBE": 5.1, "ωB97M-V": 6.0}, "spread_in_decades": 1.6}]}]}, "states": {"about": "All of these are r²SCAN+rVV10's, unless a key names another method. An atom's number is its place in the cell, and a bonded neighbour is any atom within about 1.3 times the sum of the covalent radii, which at a saddle can be a mere contact. Energies count from the surface before the step, with any arriving gas far away. An imaginary wavenumber is from DFT's curvature along a direction that the optimiser's model gave, so its size is a lower limit. Stiff vibrations are the harmonic ones above 1300 cm⁻¹, of the atoms around the reacting bonds alone. A slab's gap and edges are those of the whole thin slab at its k-points, surface states and underside included, so they aren't the material's own. Where a molecule has no bound empty level, its LUMO is a state of its box. The dipole is the whole cell's, and is positive where its positive end is on top.", "in_order": [{"state": "the surface before the step", "is": "a minimum", "lengths_Å": {"O78–H102": 3.85, "O98–H102": 0.96, "Si81–O78": 1.61}, "stiff_vibrations_per_cm": [3869], "bonded_neighbours_Å": {"O78": "Si81 1.61, Si54 1.62", "Si81": "F111 1.57, O85 1.61, O57 1.61, O78 1.61", "O98": "H102 0.96, Si74 1.63", "H102": "O98 0.96"}, "bader_charges_e": {"O78": -1.68, "Si81": 3.37, "O98": -1.44, "H102": 0.62}, "gap_eV": {"r²SCAN+rVV10": 6.7, "HSE06-D3(BJ)": 7.78}, "band_edges_from_the_vacuum_eV": {"r²SCAN+rVV10": {"highest_filled": -8.22, "lowest_empty": -1.52}, "HSE06-D3(BJ)": {"highest_filled": -9.14, "lowest_empty": -1.36}}, "dipole_e_Å": -0.06, "angles_deg": {"Si81–O78–Si54": 138}}, {"state": "the arriving gas", "is": "a molecule of HF", "lengths_Å": {"F112–H113": 0.92}, "stiff_vibrations_per_cm": [4095], "bonded_neighbours_Å": {"F112": "H113 0.92", "H113": "F112 0.92"}, "bader_charges_e": {"F112": -0.72, "H113": 0.72}, "homo_lumo_gap_eV": {"r²SCAN+rVV10": 9.73, "HSE06-D3(BJ)": 10.74}}, {"state": "the adsorbed complex", "is": "a minimum off the path, the lowest that was found with the gas whole, which may lie at another site", "energy_eV": -0.67, "lengths_Å": {"F112–H113": 0.95, "H113–O97": 1.66, "F112–H102": 1.84}, "stiff_vibrations_per_cm": [3418, 3647], "bonded_neighbours_Å": {"O97": "H101 0.97, Si73 1.64", "H102": "O98 0.97", "F112": "H113 0.95", "H113": "F112 0.95"}, "bader_charges_e": {"O97": -1.45, "H102": 0.66, "F112": -0.77, "H113": 0.74, "sum over the atoms from the gas": -0.03}, "gap_eV": {"r²SCAN+rVV10": 6.68, "HSE06-D3(BJ)": 7.8}, "dipole_e_Å": -0.28}, {"state": "the path's start", "is": "a minimum", "energy_eV": -0.53, "lengths_Å": {"Si81–F112": 4.22, "O98–H113": 1.67, "O78–H102": 3.14, "F112–H113": 0.95, "O98–H102": 0.96, "Si81–O78": 1.62}}, {"state": "the saddle", "is": "a saddle", "energy_eV": 1.15, "lengths_Å": {"Si81–F112": 1.73, "O98–H113": 0.98, "O78–H102": 1.55, "F112–H113": 2.01, "O98–H102": 1.04, "Si81–O78": 1.71}, "angles_deg": {"H113–F112–Si81": 112, "O78–Si81–F112": 100, "F112–H113–O98": 123, "H102–O98–H113": 101, "O98–H102–O78": 157, "Si81–O78–H102": 102}, "imaginary_wavenumber_per_cm": 89, "stiff_vibrations_per_cm": [1723, 2423, 3563], "bonded_neighbours_Å": {"O78": "Si54 1.62, Si81 1.71", "Si81": "F111 1.64, F112 1.73, O85 1.66, O57 1.70, O78 1.71", "O98": "H113 0.98, H102 1.04, Si74 1.77", "H102": "O98 1.04", "F112": "Si81 1.73", "H113": "O98 0.98"}, "bader_charges_e": {"O78": -1.64, "Si81": 3.38, "O98": -1.36, "H102": 0.66, "F112": -0.88, "H113": 0.67, "sum over the atoms from the gas": -0.2}, "gap_eV": {"r²SCAN+rVV10": 5.84, "HSE06-D3(BJ)": 6.95}, "dipole_e_Å": -0.16}, {"state": "the path's end", "is": "a minimum", "energy_eV": 0.21, "lengths_Å": {"Si81–F112": 1.58, "O98–H113": 0.96, "O78–H102": 0.96, "F112–H113": 5.99, "O98–H102": 3.48, "Si81–O78": 2.83}, "stiff_vibrations_per_cm": [3820, 3881], "bonded_neighbours_Å": {"O78": "H102 0.96, Si54 1.62", "Si81": "F112 1.58, F111 1.59, O85 1.59, O57 1.62", "O98": "H113 0.96, Si74 1.62", "H102": "O78 0.96", "F112": "Si81 1.58", "H113": "O98 0.96"}, "bader_charges_e": {"O78": -1.45, "Si81": 3.38, "O98": -1.44, "H102": 0.62, "F112": -0.86, "H113": 0.61, "sum over the atoms from the gas": -0.26}, "gap_eV": {"r²SCAN+rVV10": 6.48, "HSE06-D3(BJ)": 7.5}, "dipole_e_Å": 0.16}]}, "structures": {"about": "Positions in Å of the reacting groups and the atoms that hold them, with the vacuum along +z. The minima and saddles are r²SCAN+rVV10's. The slab is periodic in its plane, so two bonded atoms may be printed a cell apart.", "the path's start": "Si54 4.64 0.40 11.30; O57 7.34 -1.55 11.68; Si74 3.31 -2.14 12.35; O78 5.81 0.43 12.42; Si81 7.16 -0.38 12.76; O85 8.42 0.62 12.83; O98 3.58 -1.65 13.89; H102 3.45 -0.73 14.14; F111 6.98 -1.00 14.20; F112 5.21 -3.28 15.12; H113 4.65 -2.63 14.72", "the saddle": "Si54 4.55 0.42 11.25; O57 7.39 -1.34 11.62; Si74 3.25 -2.10 12.20; O78 5.51 0.17 12.54; Si81 7.01 -0.47 13.04; O85 8.24 0.62 12.82; O98 3.88 -1.40 13.70; H102 4.50 -0.61 13.42; F111 6.82 0.06 14.58; F112 6.49 -1.99 13.69; H113 4.53 -2.00 14.13", "the path's end": "Si54 4.70 0.45 11.32; O57 7.56 -1.79 12.10; Si74 3.41 -2.17 12.37; O78 5.96 0.82 12.27; Si81 7.96 -0.87 13.37; O85 8.68 0.49 12.94; O98 3.35 -1.56 13.87; H102 5.80 0.81 13.21; F111 6.67 -0.60 14.26; F112 8.87 -1.63 14.40; H113 2.90 -2.06 14.56"}, "run_times": ["r²SCAN+rVV10 relaxation, with the learned potential PET-MAD choosing the steps, 14 runs (111 to 113 atoms): 30 to 119 s each on 16 vCPUs (AMD EPYC, Intel Xeon).", "r²SCAN+rVV10 single point, with a search for lower electronic states, 17 runs (111 to 113 atoms): 40 to 256 s each on 16 vCPUs (AMD EPYC, Intel Xeon).", "search for the lowest product with the learned potential PET-MAD and D3(BJ), 2 runs (113 atoms): 576 to 762 s each on 16 vCPUs (AMD EPYC).", "search for the step's paths with the learned potential PET-MAD and D3(BJ) (113 atoms): 3,324 s on 16 vCPUs (AMD EPYC).", "starts for a second search with the learned potential PET-MAD and D3(BJ) (113 atoms): 346 s on 8 vCPUs (Intel Xeon).", "searches for saddles and their ends with a learned potential, and not DFT (113 atoms): 94 s on one shared H100.", "single points on a second search's paths with the learned potential PET-MAD and D3(BJ) (113 atoms): 85 s on 4 vCPUs (Intel Xeon).", "r²SCAN+rVV10 relaxation of a molecule in the DFT code, with the learned potential PET-MAD choosing the steps (2 atoms): 11 s on 8 vCPUs (AMD EPYC).", "r²SCAN+rVV10 single point of a molecule in the DFT code, with a search for lower electronic states (2 atoms): 17 s on 8 vCPUs (AMD EPYC).", "r²SCAN+rVV10 search for saddles and their ends in the DFT code, with the learned potential PET-MAD choosing the steps (113 atoms): 1,118 s on 16 vCPUs (AMD EPYC).", "first guesses at the step's saddles with the learned potential PET-MAD and D3(BJ) (113 atoms): 468 s on 16 vCPUs (AMD EPYC).", "relaxations with a learned potential, and not DFT (113 atoms): 56 s on one shared H100.", "checks of the proposed structures with the learned potential PET-MAD and D3(BJ) (113 atoms): 49 s on 8 vCPUs (AMD EPYC).", "rev-vdW-DF2 single point, with a search for lower electronic states, 2 runs (111 to 113 atoms): 38 to 67 s each on 16 vCPUs (AMD EPYC, Intel Xeon).", "RPBE single point, with a search for lower electronic states, 2 runs (111 to 113 atoms): 22 to 44 s each on 16 vCPUs (AMD EPYC, Intel Xeon).", "HSE06-D3(BJ) single point, with a search for lower electronic states, 2 runs (111 to 113 atoms): 13 to 14 s each on one H200.", "ωB97M-V single point, with a search for lower electronic states, 2 runs (111 to 113 atoms): 24 to 25 s each on one H200.", "rev-vdW-DF2 single point of a molecule in the DFT code, with a search for lower electronic states (2 atoms): 9 s on 8 vCPUs (AMD EPYC).", "RPBE single point of a molecule in the DFT code, with a search for lower electronic states (2 atoms): 6 s on 8 vCPUs (AMD EPYC).", "HSE06-D3(BJ) single point of a molecule in the DFT code, with a search for lower electronic states (2 atoms): 12 s on 8 vCPUs (AMD EPYC).", "ωB97M-V single point of a molecule in the DFT code, with a search for lower electronic states (2 atoms): 30 s on 8 vCPUs (AMD EPYC).", "rev-vdW-DF2 single points on 3 structures in the DFT code, with a search for lower electronic states (113 atoms): 322 s on 16 vCPUs (Intel Xeon).", "RPBE single points on 3 structures in the DFT code, with a search for lower electronic states (113 atoms): 72 s on 16 vCPUs (AMD EPYC).", "HSE06-D3(BJ) single points on 3 structures in the DFT code, with a search for lower electronic states (113 atoms): 43 s on one H200.", "ωB97M-V single points on 3 structures in the DFT code, with a search for lower electronic states (113 atoms): 62 s on one H200.", "r²SCAN+rVV10 force constants by finite differences in the DFT code, 4 runs (111 to 113 atoms): 374 to 1,674 s each on 16 vCPUs (AMD EPYC, Intel Xeon).", "r²SCAN+rVV10 force constants by finite differences in the DFT code (2 atoms): 25 s on 8 vCPUs (AMD EPYC).", "single points of a molecule or a capped cluster in HSE06-D3(BJ), ωB97M-V, r²SCAN+rVV10, in a triple-zeta basis, in the DFT code, 7 runs (2 to 18 atoms): 3 to 25 s each on 8 vCPUs (AMD EPYC, AMD EPYC 9755, Intel Xeon).", "CCSD(T) of a molecule or a capped cluster in a triple-zeta basis, with MP2 in a quadruple-zeta one, in the DFT code, 2 runs (16 atoms): 66 to 71 s each on 16 vCPUs (AMD EPYC, AMD EPYC 9755).", "CCSD(T) of a molecule or a capped cluster in a triple-zeta basis, with MP2 in a quadruple-zeta one, in the DFT code (2 atoms): 4 s on 8 vCPUs (AMD EPYC).", "CCSD(T) of a molecule or a capped cluster in a triple-zeta basis, with MP2 in a quadruple-zeta one, in the DFT code, 4 runs (18 atoms): 53 to 59 s each on 32 vCPUs (AMD EPYC, AMD EPYC 9755)."]}